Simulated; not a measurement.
{"formula": "PbSnS3", "space_group": "Pnma", "property": "Raman spectrum", "method": {"name": "harmonic modes at Γ, from force constants by displacements in r²SCAN+rVV10, and Born charges and Raman tensors by perturbation theory in r²SCAN, with Placzek's formula for a powder's areas at 532 nm and 300 K, off resonance", "program": "The DFT code, with our own scripts for the modes, their symmetries and their areas", "known_error": "In our tests on 40 insulators, half of 110 measured Raman lines were met within 1.4%, and nine in ten within 7%; the line of largest area was the one that is measured strongest in 8 of 10 crystals (whose spectra we took from memory), and no efficiency was set against a measured one."}, "notes": ["Strongest means of largest area. Widths aren't calculated, and a narrow line may stand taller.", "Only a few kinds of bond are examined in naming a mode's motion, so it may also stretch others.", "The vibrations are calculated without spin–orbit coupling, which can shift them with such heavy atoms."], "caution": "Some of these results are doubtful; see the notes after them.", "values": {"lines_allowed_by_symmetry": 30, "strongest_line_cm-1": 311, "strongest_line_percent_of_area": 41, "strongest_line_efficiency_1e-9_per_cm_per_sr": 7200, "total_efficiency_1e-9_per_cm_per_sr": 17000, "lines": [{"frequency_cm-1": 37, "symmetry": "B1g", "area_percent_of_strongest": null, "kinetic_energy_and_motion": "Pb 94%"}, {"frequency_cm-1": 42, "symmetry": "Ag", "area_percent_of_strongest": null, "kinetic_energy_and_motion": "Pb 90%"}, {"frequency_cm-1": 43, "symmetry": "B3g", "area_percent_of_strongest": null, "kinetic_energy_and_motion": "Pb 95%"}, {"frequency_cm-1": 46, "symmetry": "Ag", "area_percent_of_strongest": null, "kinetic_energy_and_motion": "Pb 87%"}, {"frequency_cm-1": 50, "symmetry": "B2g", "area_percent_of_strongest": null, "kinetic_energy_and_motion": "Pb 92%"}, {"frequency_cm-1": 68, "symmetry": "B2g", "area_percent_of_strongest": 5, "kinetic_energy_and_motion": "Sn 55%, Pb 23%, S 22%"}, {"frequency_cm-1": 74, "symmetry": "B2g", "area_percent_of_strongest": 3, "kinetic_energy_and_motion": "Pb 69%, Sn 23%"}, {"frequency_cm-1": 75, "symmetry": "Ag", "area_percent_of_strongest": 10, "kinetic_energy_and_motion": "Sn 69%, S 25%"}, {"frequency_cm-1": 80, "symmetry": "B1g", "area_percent_of_strongest": 1, "kinetic_energy_and_motion": "Sn 86%"}, {"frequency_cm-1": 80, "symmetry": "B3g", "area_percent_of_strongest": "<1", "kinetic_energy_and_motion": "Sn 86%"}, {"frequency_cm-1": 144, "symmetry": "Ag", "area_percent_of_strongest": 2, "kinetic_energy_and_motion": "Sn 64%, S 28%"}, {"frequency_cm-1": 149, "symmetry": "B2g", "area_percent_of_strongest": "<1", "kinetic_energy_and_motion": "Sn 69%, S 24%"}, {"frequency_cm-1": 180, "symmetry": "Ag", "area_percent_of_strongest": 7, "kinetic_energy_and_motion": "S 93%"}, {"frequency_cm-1": 182, "symmetry": "B1g", "area_percent_of_strongest": 1, "kinetic_energy_and_motion": "S 95%"}, {"frequency_cm-1": 187, "symmetry": "B2g", "area_percent_of_strongest": "<1", "kinetic_energy_and_motion": "S 93%"}, {"frequency_cm-1": 197, "symmetry": "B3g", "area_percent_of_strongest": 2, "kinetic_energy_and_motion": "S 96%"}, {"frequency_cm-1": 208, "symmetry": "B3g", "area_percent_of_strongest": "<1", "kinetic_energy_and_motion": "S 99%; stretches Sn–S"}, {"frequency_cm-1": 208, "symmetry": "B1g", "area_percent_of_strongest": 2, "kinetic_energy_and_motion": "S 99%; stretches Sn–S"}, {"frequency_cm-1": 215, "symmetry": "Ag", "area_percent_of_strongest": 51, "kinetic_energy_and_motion": "S 93%"}, {"frequency_cm-1": 242, "symmetry": "B2g", "area_percent_of_strongest": 5, "kinetic_energy_and_motion": "S 95%"}, {"frequency_cm-1": 252, "symmetry": "B1g", "area_percent_of_strongest": 7, "kinetic_energy_and_motion": "S 89%; stretches Sn–S"}, {"frequency_cm-1": 253, "symmetry": "B3g", "area_percent_of_strongest": 2, "kinetic_energy_and_motion": "S 89%; stretches Sn–S"}, {"frequency_cm-1": 256, "symmetry": "Ag", "area_percent_of_strongest": 2, "kinetic_energy_and_motion": "S 87%; stretches Sn–S"}, {"frequency_cm-1": 267, "symmetry": "B2g", "area_percent_of_strongest": "<1", "kinetic_energy_and_motion": "S 84%, Sn 16%; stretches Sn–S"}, {"frequency_cm-1": 288, "symmetry": "Ag", "area_percent_of_strongest": 6, "kinetic_energy_and_motion": "S 78%, Sn 21%; stretches Sn–S"}, {"frequency_cm-1": 293, "symmetry": "B2g", "area_percent_of_strongest": "<1", "kinetic_energy_and_motion": "S 85%; stretches Sn–S"}, {"frequency_cm-1": 308, "symmetry": "B2g", "area_percent_of_strongest": 2, "kinetic_energy_and_motion": "S 99%; stretches Sn–S"}, {"frequency_cm-1": 311, "symmetry": "Ag", "area_percent_of_strongest": 100, "kinetic_energy_and_motion": "S 99%; stretches Sn–S"}, {"frequency_cm-1": 314, "symmetry": "Ag", "area_percent_of_strongest": 34, "kinetic_energy_and_motion": "S 87%; stretches Sn–S"}, {"frequency_cm-1": 324, "symmetry": "B2g", "area_percent_of_strongest": "<1", "kinetic_energy_and_motion": "S 84%, Sn 16%; stretches Sn–S"}], "optical_modes_by_where_symmetry_allows_them": {"Raman": "10Ag + 5B1g + 10B2g + 5B3g", "infrared": "9B1u + 4B2u + 9B3u", "neither Raman nor infrared": "5Au"}, "mean_electronic_permittivity": 8.83}, "structure": {"cell": {"a": 8.783, "b": 3.811, "c": 14.06}, "sites": [["Pb", "4c", -0.0054, 0.25, 0.1729], ["Sn", "4c", 0.1683, 0.25, 0.552], ["S", "4c", 0.0181, 0.25, 0.3947], ["S", "4c", 0.1598, 0.25, 0.9928], ["S", "4c", 0.2852, 0.25, 0.7132]], "relaxed_in": "r²SCAN+rVV10", "starting_structure": "a calculated one from the Materials Project"}, "ground_state": {"method": "r²SCAN+rVV10", "program": "dft", "energy_above_hull_meV_per_atom": 0, "magnetic_order": "none"}, "notes_on_the_results": {"notes": ["Its lines under 50 cm⁻¹ aren't counted among the strongest, in the shares or in the efficiencies. They lie close to the laser's own line, and their areas go nearly as the inverse square of an unsure frequency. As calculated, and in percent of the strongest line above 50 cm⁻¹, those areas are 13 at 37, 7 at 42, under 1 at 43, 89 at 46 and 2 at 50 cm⁻¹.", "In the vibration at 311 cm⁻¹, with the largest move of an atom taken as 0.1 Å, the first-order changes of length include 0.00 to +0.08 Å for Sn–S (2.49 to 2.62 Å long, and changing most at 2.58) and −0.10 to 0.00 Å for Pb–S (2.77 to 3.30 Å long, and changing most at 3.13).", "For the three strongest lines above 50 cm⁻¹, the sites with at least 15% of the kinetic energy are: S1 (72%) and S2 (26%) in the Ag line at 311 cm⁻¹; S3 (74%) and S2 (16%) in the Ag line at 215 cm⁻¹; S3 (50%), S2 (20%) and S1 (17%) in the Ag line at 314 cm⁻¹. An element's sites are numbered in the structure's order.", "With a least direct gap of only 1.24 eV in r²SCAN+rVV10, the Raman strengths are rough, and in our test a gap of 1.2 eV gave ZnO the wrong strongest line. They grow fast as a gap narrows, so any error in the gap shows in them, and a laser of 2.33 eV that is near the real gap, or above it, gives other strengths, by resonance.", "A separate calculation of its harmonic spectrum, by frozen waves, found no imaginary mode at its own wavevectors.", "The remaining notes are on the crystal's structure and ground state.", "Learned potentials relaxed some other structures of this formula and put them higher, and DFT didn't calculate them, so one may still be lower.", "Spin–orbit coupling narrows the gap in r²SCAN+rVV10 little, if at all. In our tests on such compounds of Pb, Bi or Po, that gap was typically 20 to 30% narrower than HSE06's, which may itself be too wide."]}, "run_times": {"this_property": ["r²SCAN+rVV10 finite-difference Γ-point phonons with their ground state (20 atoms, 48 k-points): 2.7 min on 16 vCPUs (Intel Xeon).", "r²SCAN DFPT permittivity and Born charges with their ground state (20 atoms, 48 k-points, further k-points of its own for the field's response): 2.6 min on 4 vCPUs (AMD EPYC).", "r²SCAN DFPT Raman tensors and χ⁽²⁾ with their ground state (20 atoms, 36 k-points, 150-point k-mesh for the density and further k-points of its own for the field's response): 6.5 min on 16 vCPUs (Intel Xeon).", "Together these used 2.6 vCPU-hours."]}}